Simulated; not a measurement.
{"series": "The ions of the dimer of CuX, in the gas", "what_changes": "the ligand X", "about": "These values are gathered from the members' own records, and the series may have further members that aren't given here. A pair of members is compared in the methods that have both. The methods disagree on it if two put it in opposite orders, each by more than any stated margin, and it's otherwise too close to tell if one is within that margin. Signs are counted likewise. A percentage is null where the mean size is within the margin. Agreement between methods doesn't show that they're right.", "quantities": [{"quantity": "the vertical ionisation energy, in eV", "methods_and_checks": ["Single points in PySCF, in a triple-zeta basis with diffuse functions (quadruple zeta for CCSD(T)), on ωB97X-D3(BJ) structures, with a shared spin–orbit shift and, unless the value is vertical, zero-point energy. A member may never have been made. The check that follows covers only the members that are marked as within it. On 24 measured vertical ionisation energies of transition metals' compounds (d⁰ and d¹⁰ halides and oxides, metallocenes and two carbonyls), ωB97M-V is off by a mean of 0.22 eV (2.3%), which passes the limit of 5% that was set beforehand, as do its trends."], "members": [{"member": "[CuH]2 (X = H)", "note": "The double hybrid lies 0.91 eV outside the other functionals' range for this value. Either side may be wrong, as where one determinant describes a species badly.", "ωB97M-V": 8.27, "PBE0-D3(BJ)": 8.26, "r²SCAN-D4": 8.32, "B2GP-PLYP-D3(BJ)": 9.23, "CCSD(T)": 8.5}, {"member": "[CuF]2 (X = F)", "note": "It's within the check. The double hybrid lies 0.70 eV outside the other functionals' range for this value. Either side may be wrong, as where one determinant describes a species badly.", "ωB97M-V": 9.28, "PBE0-D3(BJ)": 9.21, "r²SCAN-D4": 9.22, "B2GP-PLYP-D3(BJ)": 9.97, "CCSD(T)": 9.5}, {"member": "[CuCl]2 (X = Cl)", "note": "It's within the check.", "ωB97M-V": 9.28, "PBE0-D3(BJ)": 8.99, "r²SCAN-D4": 8.61, "B2GP-PLYP-D3(BJ)": 9.17, "CCSD(T)": 9.41}, {"member": "[CuBr]2 (X = Br)", "note": "It's within the check.", "ωB97M-V": 9.16, "PBE0-D3(BJ)": 8.89, "r²SCAN-D4": 8.53, "B2GP-PLYP-D3(BJ)": 8.99, "CCSD(T)": 9.24}, {"member": "[CuI]2 (X = I)", "note": "It's within the check.", "ωB97M-V": 8.88, "PBE0-D3(BJ)": 8.65, "r²SCAN-D4": 8.32, "B2GP-PLYP-D3(BJ)": 8.68, "CCSD(T)": 8.85}, {"member": "[Cu(iPr-amd)]2 (X = iPr-amd, N,N'-diisopropylacetamidinato)", "note": "The double hybrid lies 0.87 eV outside the other functionals' range for this value. Either side may be wrong, as where one determinant describes a species badly. In the reference determinant of B2GP-PLYP-D3(BJ), [(Cu(iPr-amd))2]⁺ at the neutral's structure is a mixture of spins (⟨S²⟩ is 0.96, against 0.75 for a pure doublet), which makes B2GP-PLYP-D3(BJ) less sure. Its own record has more doubts.", "ωB97M-V": 6.49, "PBE0-D3(BJ)": 6.13, "r²SCAN-D4": 5.78, "B2GP-PLYP-D3(BJ)": 7.36}], "agreement": {"margin": 0.05, "all methods": {"on_each_member's_sign": {"agree": 6, "disagree": 0}, "on_each_pair's_order": {"agree": 11, "disagree": 3, "too_close_to_tell": 1}}, "PBE0-D3(BJ) against ωB97M-V": {"on_each_member's_sign": {"agree": 6, "disagree": 0}, "on_each_pair's_order": {"agree": 14, "disagree": 0, "too_close_to_tell": 1}, "mean_difference": -0.205, "mean_absolute_difference_as_percent_of_the_mean_size": 2.4, "mean_absolute_difference_in_changes_between_members_as_percent_of_their_mean_size": 14.2}, "r²SCAN-D4 against ωB97M-V": {"on_each_member's_sign": {"agree": 6, "disagree": 0}, "on_each_pair's_order": {"agree": 13, "disagree": 0, "too_close_to_tell": 2}, "mean_difference": -0.43, "mean_absolute_difference_as_percent_of_the_mean_size": 5.2, "mean_absolute_difference_in_changes_between_members_as_percent_of_their_mean_size": 33.0}, "B2GP-PLYP-D3(BJ) against ωB97M-V": {"on_each_member's_sign": {"agree": 6, "disagree": 0}, "on_each_pair's_order": {"agree": 11, "disagree": 3, "too_close_to_tell": 1}, "mean_difference": 0.34, "mean_absolute_difference_as_percent_of_the_mean_size": 5.8, "mean_absolute_difference_in_changes_between_members_as_percent_of_their_mean_size": 56.3}, "CCSD(T) against ωB97M-V": {"on_each_member's_sign": {"agree": 5, "disagree": 0}, "on_each_pair's_order": {"agree": 9, "disagree": 0, "too_close_to_tell": 1}, "mean_difference": 0.126, "mean_absolute_difference_as_percent_of_the_mean_size": 1.5, "mean_absolute_difference_in_changes_between_members_as_percent_of_their_mean_size": 27.3}}}, {"quantity": "the adiabatic ionisation energy, in eV", "methods_and_checks": ["Single points in PySCF, in a triple-zeta basis with diffuse functions (quadruple zeta for CCSD(T)), on ωB97X-D3(BJ) structures, with a shared spin–orbit shift and, unless the value is vertical, zero-point energy. A member may never have been made. Each ion has the lowest form that any start reached. Other isomers weren't searched for, and may lie lower. The check that follows covers only the members that are marked as within it. On 23 measured adiabatic ionisation energies of transition metals' compounds (small oxides, carbonyls, Cp compounds and three monofluorides), ωB97M-V is off by a mean of 0.22 eV (2.9%), which passes the limit of 5% that was set beforehand, as do its trends."], "members": [{"member": "[CuH]2 (X = H)", "note": "[(CuH)2]⁺ has 2 bridging ligands, where the neutral has 1. So this value isn't comparable with an intact ion's.", "ωB97M-V": 7.8, "PBE0-D3(BJ)": 7.74, "r²SCAN-D4": 7.82, "B2GP-PLYP-D3(BJ)": 7.84, "CCSD(T)": 7.93}, {"member": "[CuF]2 (X = F)", "note": "CCSD(T) is unsure, since its triples move it by 0.62 eV for this value.", "ωB97M-V": 8.34, "PBE0-D3(BJ)": 8.34, "r²SCAN-D4": 8.8, "B2GP-PLYP-D3(BJ)": 8.94, "CCSD(T)": 8.43}, {"member": "[CuCl]2 (X = Cl)", "ωB97M-V": 8.99, "PBE0-D3(BJ)": 8.67, "r²SCAN-D4": 8.32, "B2GP-PLYP-D3(BJ)": 8.88, "CCSD(T)": 9.13}, {"member": "[CuBr]2 (X = Br)", "ωB97M-V": 8.91, "PBE0-D3(BJ)": 8.62, "r²SCAN-D4": 8.3, "B2GP-PLYP-D3(BJ)": 8.74, "CCSD(T)": 9.02}, {"member": "[CuI]2 (X = I)", "ωB97M-V": 8.72, "PBE0-D3(BJ)": 8.47, "r²SCAN-D4": 8.21, "B2GP-PLYP-D3(BJ)": 8.52, "CCSD(T)": 8.75}, {"member": "[Cu(iPr-amd)]2 (X = iPr-amd, N,N'-diisopropylacetamidinato)", "note": "The double hybrid lies 0.76 eV outside the other functionals' range for this value. Either side may be wrong, as where one determinant describes a species badly. In the reference determinant of B2GP-PLYP-D3(BJ), [(Cu(iPr-amd))2]⁺ is a mixture of spins (⟨S²⟩ is 0.92, against 0.75 for a pure doublet), which makes B2GP-PLYP-D3(BJ) less sure. Its own record has more doubts.", "ωB97M-V": 6.3, "PBE0-D3(BJ)": 6.05, "r²SCAN-D4": 5.86, "B2GP-PLYP-D3(BJ)": 7.06}], "agreement": {"margin": 0.05, "all methods": {"on_each_member's_sign": {"agree": 6, "disagree": 0}, "on_each_pair's_order": {"agree": 11, "disagree": 3, "too_close_to_tell": 1}}, "PBE0-D3(BJ) against ωB97M-V": {"on_each_member's_sign": {"agree": 6, "disagree": 0}, "on_each_pair's_order": {"agree": 14, "disagree": 0, "too_close_to_tell": 1}, "mean_difference": -0.195, "mean_absolute_difference_as_percent_of_the_mean_size": 2.4, "mean_absolute_difference_in_changes_between_members_as_percent_of_their_mean_size": 13.3}, "r²SCAN-D4 against ωB97M-V": {"on_each_member's_sign": {"agree": 6, "disagree": 0}, "on_each_pair's_order": {"agree": 11, "disagree": 3, "too_close_to_tell": 1}, "mean_difference": -0.292, "mean_absolute_difference_as_percent_of_the_mean_size": 5.5, "mean_absolute_difference_in_changes_between_members_as_percent_of_their_mean_size": 44.3}, "B2GP-PLYP-D3(BJ) against ωB97M-V": {"on_each_member's_sign": {"agree": 6, "disagree": 0}, "on_each_pair's_order": {"agree": 12, "disagree": 3}, "mean_difference": 0.153, "mean_absolute_difference_as_percent_of_the_mean_size": 3.8, "mean_absolute_difference_in_changes_between_members_as_percent_of_their_mean_size": 42.3}, "CCSD(T) against ωB97M-V": {"on_each_member's_sign": {"agree": 5, "disagree": 0}, "on_each_pair's_order": {"agree": 10, "disagree": 0}, "mean_difference": 0.1, "mean_absolute_difference_as_percent_of_the_mean_size": 1.2, "mean_absolute_difference_in_changes_between_members_as_percent_of_their_mean_size": 8.8}}}, {"quantity": "the adiabatic electron affinity, in eV", "methods_and_checks": ["Single points in PySCF, in a triple-zeta basis with diffuse functions (quadruple zeta for CCSD(T)), on ωB97X-D3(BJ) structures, with a shared spin–orbit shift and, unless the value is vertical, zero-point energy. A member may never have been made. Each ion has the lowest form that any start reached. Other isomers weren't searched for, and may lie lower. The check that follows covers only the members that are marked as within it. On 36 measured adiabatic electron affinities of transition metals' compounds (mostly oxides and carbonyls, with only two halides), ωB97M-V is off by a mean of 0.20 eV (9.8%), which passes the limit of 12% that was set beforehand, as do its trends."], "members": [{"member": "[CuH]2 (X = H)", "ωB97M-V": 1.34, "PBE0-D3(BJ)": 1.44, "r²SCAN-D4": 1.56, "B2GP-PLYP-D3(BJ)": 1.37, "CCSD(T)": 1.4}, {"member": "[CuF]2 (X = F)", "ωB97M-V": 2.09, "PBE0-D3(BJ)": 2.17, "r²SCAN-D4": 2.25, "B2GP-PLYP-D3(BJ)": 2.09, "CCSD(T)": 2.08}, {"member": "[CuCl]2 (X = Cl)", "note": "[(CuCl)2]⁻ has 1 bridging ligand, where the neutral has 2. So this value isn't comparable with an intact ion's.", "ωB97M-V": 1.58, "PBE0-D3(BJ)": 1.75, "r²SCAN-D4": 2.0, "B2GP-PLYP-D3(BJ)": 1.71, "CCSD(T)": 1.74}, {"member": "[CuBr]2 (X = Br)", "note": "[(CuBr)2]⁻ has 1 bridging ligand, where the neutral has 2. So this value isn't comparable with an intact ion's.", "ωB97M-V": 1.44, "PBE0-D3(BJ)": 1.59, "r²SCAN-D4": 1.82, "B2GP-PLYP-D3(BJ)": 1.53, "CCSD(T)": 1.6}, {"member": "[CuI]2 (X = I)", "note": "[(CuI)2]⁻ has 1 bridging ligand, where the neutral has 2. So this value isn't comparable with an intact ion's.", "ωB97M-V": 1.3, "PBE0-D3(BJ)": 1.42, "r²SCAN-D4": 1.63, "B2GP-PLYP-D3(BJ)": 1.33, "CCSD(T)": 1.42}, {"member": "[Cu(iPr-amd)]2 (X = iPr-amd, N,N'-diisopropylacetamidinato)", "note": "No form of [(Cu(iPr-amd))2]⁻ was found that holds its electron and lies less than 1 eV above [Cu(iPr-amd)]2, in ωB97X-D3(BJ) and without zero-point energy."}], "agreement": {"margin": 0.05, "all methods": {"on_each_member's_sign": {"agree": 5, "disagree": 0}, "on_each_pair's_order": {"agree": 9, "disagree": 0, "too_close_to_tell": 1}}, "PBE0-D3(BJ) against ωB97M-V": {"on_each_member's_sign": {"agree": 5, "disagree": 0}, "on_each_pair's_order": {"agree": 9, "disagree": 0, "too_close_to_tell": 1}, "mean_difference": 0.124, "mean_absolute_difference_as_percent_of_the_mean_size": 8.0, "mean_absolute_difference_in_changes_between_members_as_percent_of_their_mean_size": 12.6}, "r²SCAN-D4 against ωB97M-V": {"on_each_member's_sign": {"agree": 5, "disagree": 0}, "on_each_pair's_order": {"agree": 9, "disagree": 0, "too_close_to_tell": 1}, "mean_difference": 0.302, "mean_absolute_difference_as_percent_of_the_mean_size": 19.5, "mean_absolute_difference_in_changes_between_members_as_percent_of_their_mean_size": 37.4}, "B2GP-PLYP-D3(BJ) against ωB97M-V": {"on_each_member's_sign": {"agree": 5, "disagree": 0}, "on_each_pair's_order": {"agree": 9, "disagree": 0, "too_close_to_tell": 1}, "mean_difference": 0.056, "mean_absolute_difference_as_percent_of_the_mean_size": 3.6, "mean_absolute_difference_in_changes_between_members_as_percent_of_their_mean_size": 17.6}, "CCSD(T) against ωB97M-V": {"on_each_member's_sign": {"agree": 5, "disagree": 0}, "on_each_pair's_order": {"agree": 9, "disagree": 0, "too_close_to_tell": 1}, "mean_difference": 0.098, "mean_absolute_difference_as_percent_of_the_mean_size": 6.6, "mean_absolute_difference_in_changes_between_members_as_percent_of_their_mean_size": 24.2}}}, {"quantity": "the peak of the total cross section for ionisation by electrons, in Å²", "methods_and_checks": ["The binary-encounter-Bethe (BEB) model, on PySCF's Hartree–Fock orbitals with its threshold moved to DFT's ionisation energy, or on G₀W₀'s levels from ωB97X-D3(BJ). Both have core potentials beyond Ne. On 1 measured peak cross section of a transition metal's compound, BEB on Hartree–Fock's levels is off by 0.30 Å² (2.0%), but that is too few to judge."], "members": [{"member": "[CuH]2 (X = H)", "BEB on Hartree–Fock's levels": 7.32, "BEB on G₀W₀'s levels": 9.17}, {"member": "[CuF]2 (X = F)", "BEB on Hartree–Fock's levels": 8.21, "BEB on G₀W₀'s levels": 10.7}, {"member": "[CuCl]2 (X = Cl)", "BEB on Hartree–Fock's levels": 11.3, "BEB on G₀W₀'s levels": 13.5}, {"member": "[CuBr]2 (X = Br)", "BEB on Hartree–Fock's levels": 12.8, "BEB on G₀W₀'s levels": 14.2}, {"member": "[CuI]2 (X = I)", "BEB on Hartree–Fock's levels": 15.0, "BEB on G₀W₀'s levels": 15.9}, {"member": "[Cu(iPr-amd)]2 (X = iPr-amd, N,N'-diisopropylacetamidinato)", "BEB on Hartree–Fock's levels": 52.7}], "agreement": {"BEB on G₀W₀'s levels against BEB on Hartree–Fock's levels": {"on_each_member's_sign": {"agree": 5, "disagree": 0}, "on_each_pair's_order": {"agree": 10, "disagree": 0}, "mean_difference": 1.77, "mean_absolute_difference_as_percent_of_the_mean_size": 16.2, "mean_absolute_difference_in_changes_between_members_as_percent_of_their_mean_size": 19.9}}}, {"quantity": "the mean static electronic polarisability, in Å³", "methods_and_checks": ["ωB97M-V without its VV10 term, in PySCF, with all electrons in x2c-TZVPPall and diffuse functions. The polarisability is the electronic part alone, from the dipole in small static fields. The check that follows covers only the members that are marked as within it. On 16 measured polarisabilities (of hydrides, halides, three metallocenes and OsO4), ωB97M-V is off by a mean of 0.31 Å³ (3.6%), which passes the limit of 6% that was set beforehand, as do its trends."], "members": [{"member": "[CuH]2 (X = H)", "ωB97M-V": 8.46}, {"member": "[CuF]2 (X = F)", "ωB97M-V": 6.5}, {"member": "[CuCl]2 (X = Cl)", "ωB97M-V": 10.0}, {"member": "[CuBr]2 (X = Br)", "ωB97M-V": 12.4}, {"member": "[CuI]2 (X = I)", "ωB97M-V": 16.4}, {"member": "[Cu(iPr-amd)]2 (X = iPr-amd, N,N'-diisopropylacetamidinato)", "ωB97M-V": 41.2}]}]}